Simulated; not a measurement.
{"formula": "MgMn3Te4", "space_group": "P-4m2", "property": "piezoelectric response", "method": {"name": "r²SCAN+rVV10, from the Berry phases and stresses of strained cells, the Born charges and the vibrations at Γ, at 0 K, with those charges from Berry phases, and with the electronic permittivity in PBEsol+U (U = 3.9 eV on Mn), in its magnetic order and averaged over that order's domains", "program": "dft", "known_error": "In our tests of r²SCAN on three crystals like wurtzite, d₃₃ was 2 to 20% from the measured one, and a soft crystal's coefficients, or those whose electrons' and atoms' parts largely cancel, can be much further off; none of those tests was on a magnet."}, "notes": ["The coefficients are the independent ones of one structural domain, in Voigt's notation, with x along a and y in the plane of a and b. e is for a held strain, and d for a free crystal. Both change sign in the inverted crystal.", "The values leave out spin–orbit coupling.", "The remaining notes are on the crystal's structure and ground state.", "Without a U, the gap in r²SCAN+rVV10 of a compound with moments on an open d shell can be several times too narrow.", "With spin–orbit coupling a gap in r²SCAN+rVV10 is usually too narrow, so it needn't be nearer the real one than the gap without.", "r²SCAN+rVV10 can choose the wrong magnetic order, or give one to a crystal that really has none."], "caution": "Some of these results are doubtful; see the notes after them.", "structure": {"cell": {"a": 4.462, "c": 12.656}, "sites": [["Mg", "1a", 0, 0, 0], ["Mn", "1d", 0, 0, 0.5], ["Mn", "2f", 0.5, 0.5, 0.2537], ["Te", "2g", 0, 0.5, 0.1307], ["Te", "2g", 0, 0.5, 0.6231]], "relaxed_in": "r²SCAN+rVV10", "starting_structure": "a calculated one from the Alexandria database"}, "values": {"largest_longitudinal_e_C_per_m2": 0.08, "largest_longitudinal_d_pC_per_N": 2.4, "largest_shear_d_pC_per_N": 5.1, "size_of_hydrostatic_d_pC_per_N": 0.0, "largest_longitudinal_g_mV_m_per_N": 31.8, "largest_thickness_coupling_k2_percent": 0.1, "largest_shear_thickness_coupling_k2_percent": 0.6, "largest_clamped_film_e31f_C_per_m2": 0.09, "largest_harvesting_figure_GPa": 0.11, "e_C_per_m2": {"e15": -0.08, "e31": -0.04}, "d_pC_per_N": {"d15": -5.1, "d31": -1.1}, "elastic_constants_GPa": {"C11": 59.9, "C12": 27.4, "C13": 36.6, "C33": 51.8, "C44": 16.4, "C66": 7.7}}, "ground_state": {"method": "r²SCAN+rVV10", "program": "dft", "energy_above_hull_meV_per_atom": 25, "magnetic_order": "antiferromagnetic"}, "notes_on_the_results": {"notes": ["Those differ slightly, which adds to the error of any difference between the runs, and can by itself fail a check.", "Perturbation theory here doesn't take r²SCAN with spin, so the electronic permittivity, on which k² and g rest in part, is PBEsol+U's. HSE06 gave no electronic permittivity. The response to a field didn't converge with the k-points of our usual mesh, and no finer one was run. So PBEsol stood in for HSE06, with a U of 3.9 eV on Mn. In our tests PBEsol+U's value was 8 to 34% above HSE06's in seven magnets, and 81% in one with a narrow gap, so it doesn't compare well with another crystal's in HSE06.", "The longitudinal e is largest in size along (x, y, z) = (0.82, 0.00, 0.58), at −0.08 C/m². Of that, +0.65 comes from the electrons with the atoms held, and −0.73 from the atoms' shifts.", "A plate's most nearly longitudinal thickness vibration has a coupling k² of up to 0.1%, with the plate's normal along (x, y, z) = (0.82, 0.00, 0.57). Along it, the static permittivity with the cell held is 8.5, and the stiffness against stretching is 63 GPa. A shear thickness vibration's k² is up to 0.6%, with the normal along a. Its motion is along (x, y, z) = (0.00, 0.00, 1.00), with an e of 0.08 C/m² in size and a stiffness at zero field of 16.4 GPa. The static permittivity along that normal is 8.5.", "In a film that its substrate holds in the plane, the transverse coefficient e₃₁,f, which is the charge on its faces for a stretch in the plane, is up to 0.09 C/m² in size, with the film's normal along (x, y, z) = (0.80, 0.00, 0.61). With that normal, e₃₁,f is +0.09 C/m² for a stretch along (x, y, z) = (−0.61, 0.00, 0.80), against +0.06 for one across that. Of the +0.09, −0.63 comes from the electrons with the atoms held, and +0.72 from the atoms' shifts, to which the vibration at 189 cm⁻¹ (69% Mn and 31% Te, by kinetic energy) gives +0.48. The harvesting figure e₃₁,f²/ε is up to 0.11 GPa, with the normal along (x, y, z) = (0.80, 0.00, 0.61), where the film's relative permittivity is 8.5.", "In size, the largest longitudinal d is 2.4 pC/N, along (x, y, z) = (0.82, 0.00, 0.58). The largest voltage coefficient g of a plate with electrodes on its faces, which is d over the free crystal's permittivity, both along its normal, is 31.8 mV m/N, along (x, y, z) = (0.81, 0.00, 0.58). The largest shear coefficient of any cut is 5.1 pC/N in size, with the field along a, and the shear in a plane that contains the field. The crystal isn't polar, so an equal pressure on all sides gives no polarisation.", "No total e here reaches 0.1 C/m², and two programs' values can differ by 0.02 C/m², so e and the figures that follow from it are rough.", "For comparison, the crystal was relaxed again and calculated wholly in PBEsol, with a U of 3.9 eV on Mn, without dispersion forces. Its volume there is 2.7% larger. Its gap on the k-mesh is then 2.35 eV. That gives a largest longitudinal e of 0.08 C/m² and d of 2.7 pC/N. That relaxation, and any run in PBEsol with phonons or Berry phases, count in this record's times, but not in its values."]}, "run_times": {"this_property": ["r²SCAN+rVV10 finite-difference Γ-point phonons with their ground state (16 atoms, 36 k-points, spin-polarised): 9.3 min on 16 vCPUs (Intel Xeon).", "r²SCAN+rVV10 single point with Berry-phase polarisation, 18 runs (16 atoms, spin-polarised): from 10 s to 69 s (both of those: 75 k-points) on 16 vCPUs, summing to 12 min.", "r²SCAN+rVV10 single point with Berry-phase polarisation (16 atoms, 32 k-points, spin-polarised): 43 s on 4 vCPUs (Intel Xeon).", "HSE06 single point (16 atoms, 8 k-points, spin-polarised): 25 s on 16 vCPUs (AMD EPYC).", "HSE06 DFPT permittivity and Born charges with their ground state (16 atoms, 8 k-points, spin-polarised): 19 min on 32 vCPUs (AMD EPYC).", "PBEsol+U single point, 3 runs (16 atoms, spin-polarised): from 17 s (18 k-points) to 33 s (72 k-points) on 4 vCPUs, summing to 70 s.", "PBEsol+U single point with band energies, 2 runs (16 atoms, bands at 34 k-points, spin-polarised): 29 s (64 k-points) and 37 s (72 k-points) on 16 vCPUs.", "PBEsol+U single point with band energies, 2 runs (16 atoms, bands at 3 k-points, spin-polarised): 26 s (64 k-points) and 55 s (72 k-points) on 4 vCPUs.", "PBEsol+U DFPT permittivity and Born charges with their ground state (16 atoms, 8 k-points, spin-polarised): 62 s on 16 vCPUs (AMD EPYC).", "PBEsol+U DFPT permittivity and Born charges with their ground state (16 atoms, 36 k-points, further k-points of its own for the field's response, spin-polarised): 45 s on 16 vCPUs (AMD EPYC).", "PBEsol+U relaxation (16 atoms, 18 k-points, spin-polarised, 5 steps): 26 s on 4 vCPUs (AMD EPYC).", "PBEsol+U DFPT Γ-point phonons, permittivity and Born charges with their ground state (16 atoms, 36 k-points, further k-points of its own for the field's response, spin-polarised): 2.4 min on 16 vCPUs (AMD EPYC).", "PBEsol+U single point with Berry-phase polarisation, 3 runs (16 atoms, 32 k-points, spin-polarised): 25 to 39 s each on 4 vCPUs (Intel Xeon), summing to 1.7 min.", "PBEsol+U single point with Berry-phase polarisation, 2 runs (16 atoms, 32 k-points, spin-polarised): 16 to 17 s each on 16 vCPUs (Intel Xeon).", "Together these used 18 vCPU-hours."]}}